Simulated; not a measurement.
{"formula": "K2Mo4O13", "space_group": "P-1", "property": "spin–orbit splittings at the band edges", "method": {"name": "r²SCAN with spin–orbit coupling", "program": "dft", "known_error": "In our tests on 11 semiconductors with no atom heavier than tellurium, r²SCAN's split-off energies were typically 5% under the measured ones (in Carrier and Wei, arXiv:cond-mat/0403409), while its gaps are usually too narrow, and its spin splittings have had only one test against measurement (Sakano et al., arXiv:1205.3005)."}, "notes": ["The bands, and so the gap, were made self-consistent with spin–orbit coupling, with no atom moved.", "The crystal has an inversion, which with time reversal keeps every level twofold, so no band's spins are split.", "Coordinates of k are in the reciprocal axes of the conventional cell.", "The remaining notes are on the crystal's structure and ground state.", "A real form can lie above another if it is made at high pressure or temperature. DFT can also misrank two forms, as r²SCAN puts rutile above anatase, and hcp Co above bcc.", "In a wide-gap oxide of Ti, V, Nb, Ta, Mo or W, the gap in r²SCAN is typically 0 to 15% below the measured edge of absorption, by our tests."], "values": {"r²SCAN_gap_without_the_coupling_eV": 3.49, "r²SCAN_gap_with_the_coupling_eV": 3.48, "valence_top_at": "Γ", "conduction_bottom_at": "near k = (0.21, −0.29, 0.46)", "valence_spin_splitting_meV": 0, "valence_spin_splitting_coefficient_α_eV_Å": 0, "conduction_spin_splitting_meV": 0, "conduction_spin_splitting_coefficient_α_eV_Å": 0}, "structure": {"cell": {"a": 8.047, "b": 8.357, "c": 10.098, "alpha": 107.21, "beta": 103.46, "gamma": 109.44}, "sites": [["K", "2i", 0.1902, 0.2394, 0.3116], ["K", "2i", 0.2438, 0.7845, 0.4326], ["Mo", "2i", 0.2761, 0.6058, 0.727], ["Mo", "2i", 0.2733, 0.2008, 0.707], ["Mo", "2i", 0.3125, 0.5048, 0.0501], ["Mo", "2i", 0.3281, 0.9084, 0.0614], ["O", "2i", 0.0875, 0.6445, 0.6546], ["O", "2i", 0.0965, 0.9833, 0.6436], ["O", "2i", 0.1405, 0.3463, 0.6622], ["O", "2i", 0.1536, 0.941, 0.9589], ["O", "2i", 0.1803, 0.2837, 0.9075], ["O", "2i", 0.2122, 0.6355, 0.9439], ["O", "2i", 0.2153, 0.511, 0.1836], ["O", "2i", 0.2957, 0.9435, 0.2279], ["O", "2i", 0.3677, 0.1869, 0.5692], ["O", "2i", 0.3972, 0.6178, 0.6083], ["O", "2i", 0.4507, 0.8631, 0.8811], ["O", "2i", 0.4641, 0.515, 0.8643], ["O", "2i", 0.4754, 0.2143, 0.8546]], "relaxed_in": "r²SCAN", "starting_structure": "a measured one from the Crystallography Open Database"}, "ground_state": {"method": "r²SCAN", "program": "dft", "energy_above_hull_meV_per_atom": 15, "magnetic_order": "none"}, "notes_on_the_results": {"notes": ["Without the coupling, neither edge is a threefold level that lies clear of the other bands, so no split-off energy is given.", "The remaining notes are on the crystal's structure and ground state.", "The crystal lies 15 meV per atom above another structure of this formula, one from the Materials Project in space group Pbca."]}, "run_times": {"this_property": ["r²SCAN+SOC single point with band energies (38 atoms, 18 k-points, with a search for the band edges over many further k-points): 36 s on 16 vCPUs (AMD EPYC)."]}}